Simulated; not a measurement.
{"formula": "Hf2FeRh", "space_group": "Fm-3m", "property": "altermagnetism and spin splitting", "method": {"name": "r²SCAN", "program": "dft", "known_error": "Its classing of a given order agreed with a second analysis for all 137 antiferromagnets in our tests, so it is as sure as the calculated order and structure."}, "notes": ["The values leave out spin–orbit coupling.", "The remaining notes are on the crystal's structure and ground state.", "r²SCAN puts the magnetic metals Cr, Fe and Co too low in energy beside many of their compounds, so one that has been made can seem unstable, most of all where that element is among its competing phases.", "r²SCAN can give a metal moments that are too large, or that the real one lacks, and can choose the wrong order."], "caution": "The crystal's structure or ground state is in some doubt; see the notes after the results.", "structure": {"cell": {"a": 6.424}, "sites": [["Hf", "8c", 0.25, 0.25, 0.25], ["Fe", "4a", 0, 0, 0], ["Rh", "4b", 0.5, 0.5, 0.5]], "relaxed_in": "r²SCAN", "starting_structure": "a calculated one from the Materials Project"}, "values": {"is_altermagnet": false, "largest_spin_moment_within_a_sphere_μB": 1.68}, "ground_state": {"method": "r²SCAN", "program": "dft", "energy_above_hull_meV_per_atom": 44, "magnetic_order": "antiferromagnetic", "kind_of_order_is_decided_in_this_method": false}, "notes_on_the_results": {"notes": ["In the calculated order, spins are opposed in 2/3 of the Fe–Fe pairs at 4.54 Å and in none at 6.42 Å. The real crystal's pattern can be another.", "It isn't an altermagnet, since a translation takes one spin's atoms to the other's, which makes the two spins' bands the same at every k-point. None of the orders that were searched is one.", "The remaining notes are on the crystal's structure and ground state.", "Another structure of this formula, one from Alexandria in space group P4/mmm, lies 29 meV per atom below the crystal.", "The magnetic order is undecided, since the lowest states are too close to rank with confidence.", "In its magnetic order, a distortion strains the crystal by up to 0.2%, which is averaged out in the structure that is given."]}}